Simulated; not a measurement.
{"formula": "Ba2Au3Zn4In", "space_group": "P-4m2", "property": "electric field gradients and quadrupole couplings", "method": {"name": "r²SCAN", "program": "dft", "known_error": "These runs use's own PAW data, which differ from the ground state's."}, "notes": ["The gradients are for atoms at rest. Vzz is the tensor's principal value of largest size. A coupling is the size of eQVzz/h, for the isotope's tabulated quadrupole moment Q (Stone, IAEA, INDC(NDS)-0833, 2021). A site's number counts its element's sites in the structure's order.", "Spin–orbit coupling is left out, which can move the gradients at and beside Au and In. In our tests it moved some heavy elements' by next to nothing, and Bi's in Bi₂Se₃ by over half."], "caution": "Some of these results are doubtful; see the notes after them.", "structure": {"cell": {"a": 4.586, "c": 11.03}, "sites": [["Ba", "2g", 0, 0.5, 0.2563], ["Au", "1a", 0, 0, 0], ["Au", "2g", 0, 0.5, 0.6218], ["Zn", "1c", 0.5, 0.5, 0.5], ["Zn", "1d", 0, 0, 0.5], ["Zn", "2g", 0, 0.5, 0.8648], ["In", "1b", 0.5, 0.5, 0]], "relaxed_in": "r²SCAN", "starting_structure": "a calculated one from the Alexandria database"}, "values": {"sites": {"Ba": {"Vzz_1e21_V_per_m2": 0.69, "asymmetry": 0.42, "isotope": "137Ba", "quadrupole_coupling_size_MHz": 3.95, "highest_NQR_line_MHz": 2.03}, "Au1": {"Vzz_1e21_V_per_m2": 11.8, "asymmetry": 0.0, "Vzz_axis": "along c", "isotope": "197Au", "quadrupole_coupling_size_MHz": 156, "highest_NQR_line_MHz": 77.8}, "Au2": {"Vzz_1e21_V_per_m2": -14.7, "asymmetry": 0.23, "Vzz_axis": "along c (towards a neighbouring Zn)", "isotope": "197Au", "quadrupole_coupling_size_MHz": 194, "highest_NQR_line_MHz": 97.7}, "Zn1": {"Vzz_1e21_V_per_m2": 3.27, "asymmetry": 0.0, "isotope": "67Zn", "quadrupole_coupling_size_MHz": 9.64, "highest_NQR_line_MHz": 2.89}, "Zn2": {"Vzz_1e21_V_per_m2": 1.93, "asymmetry": 0.0, "isotope": "67Zn", "quadrupole_coupling_size_MHz": 5.7, "highest_NQR_line_MHz": 1.71}, "Zn3": {"Vzz_1e21_V_per_m2": 2.47, "asymmetry": 0.62, "isotope": "67Zn", "quadrupole_coupling_size_MHz": 7.27, "highest_NQR_line_MHz": 2.05}, "In": {"Vzz_1e21_V_per_m2": -10.6, "asymmetry": 0.0, "isotope": "115In", "quadrupole_coupling_size_MHz": 198, "highest_NQR_line_MHz": 33.0}}}, "ground_state": {"method": "r²SCAN", "program": "dft", "energy_above_hull_meV_per_atom": 36, "magnetic_order": "none"}, "notes_on_the_results": {"notes": ["By Löwdin's projections in the DFT code, Au1's d orbitals hold 9.73 electrons, and dxy + dx²−y² − (dxz + dyz)/2 − dz² is −0.01, with z along the axis of Vzz; Au2's d orbitals hold 9.75 electrons, and dxy + dx²−y² − (dxz + dyz)/2 − dz² is −0.01, with z along the axis of Vzz. These counts move charge from anions to cations, so they compare only between sites with like neighbours, and to about 0.03 electron. A positive imbalance makes Vzz more positive, but uneven p orbitals, which aren't counted, often outweigh it.", "The gradient at Au1 and Au2 is less sure than the known error says. Those of linear gold(I) were 11 to 38% too small, and those of square-planar gold(III) up to 1.9 mm/s off, most of all where the measured one is near zero.", "At Ba, Zn1, Zn2, Zn3 and In, a coarser mesh of k-points may change the gradient by up to a quarter, or by 0.04 × 10²¹ V/m² where it is small."]}, "run_times": {"this_property": ["r²SCAN single point with electric field gradients (10 atoms, 1,620 k-points): 74 s on 4 vCPUs (Intel Xeon).", "r²SCAN single point with electric field gradients on a coarser k-mesh as a check (10 atoms, 784 k-points): 86 s on 4 vCPUs (Intel Xeon).", "r²SCAN single point (10 atoms, 384 k-points): 54 s on 4 vCPUs (AMD EPYC).", "Together these used 14 vCPU-minutes."]}}